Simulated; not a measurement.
{"formula": "Zn2P2O7", "space_group": "C2/c", "property": "relaxed structure and formation energy", "method": {"name": "r²SCAN", "program": "dft", "known_error": "On oxides and halides in our tests, it missed measured formation enthalpies by 0.07 eV per atom and volumes by 1% on average. Its competing phases and elements may have used any of our builds. Put on one zero, their energies agreed within 0.13 meV per atom in nine of ten, but about one magnetic run in fifty ended in another state."}, "notes": ["A learned potential took the relaxation's first steps, and DFT finished it. No distortion of lower symmetry was looked for, except any that an order of spins or orbitals brings, so the crystal may be unstable against one.", "The hull is built from a list of measured and predicted phases of these elements, in the same method. Most of those were relaxed by a learned potential and then loosely by DFT, which in a few left the potential's cell as it was.", "A label such as Zn1 counts that element's sites, in the structure's order.", "The formation energy is relative to hcp Zn, black P (measured enthalpies usually start from red P or else from white P, which lies higher) and O₂ molecules.", "The gap in r²SCAN is typically 20 to 30% too narrow, by our tests."], "structure": {"cell": {"a": 19.649, "b": 8.263, "c": 9.131, "beta": 99.79}, "sites": [["Zn", "8f", 0.0143, 0.1873, 0.0399], ["Zn", "8f", 0.1632, 0.3184, 0.1617], ["Zn", "8f", 0.1842, 0.3117, 0.7104], ["P", "8f", 0.0658, 0.4794, 0.8614], ["P", "8f", 0.1027, 0.0083, 0.3198], ["P", "8f", 0.2385, 0.0199, 0.5374], ["O", "4e", 0, 0.5897, 0.25], ["O", "8f", 0.0405, 0.0062, 0.9], ["O", "8f", 0.0495, 0.3616, 0.4272], ["O", "8f", 0.0829, 0.3438, 0.9759], ["O", "8f", 0.0942, 0.152, 0.2127], ["O", "8f", 0.1199, 0.1445, 0.7466], ["O", "8f", 0.1233, 0.493, 0.7677], ["O", "8f", 0.1642, 0.0623, 0.4488], ["O", "8f", 0.2113, 0.4896, 0.5729], ["O", "8f", 0.2344, 0.1419, 0.1168], ["O", "8f", 0.2454, 0.3394, 0.3547]], "relaxed_in": "r²SCAN", "before_relaxation": {"source": "a measured one from the Crystallography Open Database", "space_group": "C2/c", "cell": {"a": 19.607, "b": 8.277, "c": 9.109, "beta": 100.14}, "sites": [["Zn", "8f", 0.0128, 0.1883, 0.0357], ["Zn", "8f", 0.1636, 0.3168, 0.1623], ["Zn", "8f", 0.1819, 0.311, 0.7054], ["P", "8f", 0.0664, 0.4812, 0.862], ["P", "8f", 0.1017, 0.0069, 0.3169], ["P", "8f", 0.2386, 0.0177, 0.537], ["O", "4e", 0, 0.584, 0.25], ["O", "8f", 0.0404, 0.0058, 0.8992], ["O", "8f", 0.0518, 0.3609, 0.4306], ["O", "8f", 0.0825, 0.3442, 0.9747], ["O", "8f", 0.0937, 0.1514, 0.2116], ["O", "8f", 0.1166, 0.1452, 0.741], ["O", "8f", 0.1235, 0.4942, 0.7681], ["O", "8f", 0.1645, 0.0567, 0.445], ["O", "8f", 0.2105, 0.4903, 0.5712], ["O", "8f", 0.2353, 0.1425, 0.1176], ["O", "8f", 0.2469, 0.3405, 0.3561]]}}, "values": {"formation_energy_eV_per_atom": -2.185, "energy_above_hull_meV_per_atom": 0, "cohesive_energy_eV_per_atom": 4.88, "band_gap_eV": 4.56, "gap_is_direct": false, "least_direct_gap_eV": 4.72, "density_g_per_cm3": 4.16, "volume_Å3_per_atom": 11.07, "magnetic_order": "none", "dimensions_of_bonding": 3, "is_polar": false, "nearest_neighbours_Å": {"P–O": 1.49, "Zn–O": 1.94}, "neighbours": {"Zn1 and Zn3": "5 O at 1.94 to 2.09 Å", "Zn2": "6 O at 2.04 to 2.19 Å [ZnO₆ octahedron, angles 78 to 110°]", "P1, P2 and P3": "4 O at 1.49 to 1.61 Å", "O1 and O8": "2 P at 1.58 to 1.61 Å (138 to 146° apart)", "O2, O4, O5, O7, O9, O10 and O11": "1 P at 1.52 to 1.53 Å and 2 Zn at 2.02 to 2.19 Å", "O3 and O6": "1 P at 1.49 to 1.50 Å and 1 Zn at 1.94 to 1.97 Å (P–O–Zn 152°)"}, "shortest_distances_of_other_pairs_Å": {"Zn–Zn": 3.11}, "lowest_mixture_of_other_formulas": [{"formula": "Zn3(PO4)2", "space_group": "C2/c", "share_of_atoms": 0.591, "formation_energy_eV_per_atom": -2.133, "structure_is_from": "the Materials Project"}, {"formula": "ZnP2O6", "space_group": "C2/c", "share_of_atoms": 0.409, "formation_energy_eV_per_atom": -2.219, "structure_is_from": "the Materials Project"}], "energy_above_that_mixture_meV_per_atom": -16}, "measured": ["Measured at 350 K: a = 19.607 Å, b = 8.277 Å, c = 9.109 Å and β = 100.14° (Stöger et al., Acta Crystallographica B, 2014; COD 2310787). The relaxed volume is 0.4% larger. In the measured cell, the relaxed fractional coordinates put every atom within 0.08 Å of its measured place.", "Measured on Zn2P2O7 (α, C2/c): density 4.1 g/cm³ (directly measured density).", "Measured on Zn2P2O7 (α, C2/c): density 4.13 g/cm³ (single crystal, X-ray density, X-ray diffraction).", "Measured: volume 11.02 Å³/atom (350 K, diffraction)."], "notes_on_the_results": {"notes": ["Through their 5 O, Zn1 and Zn3 each share edges with 2 Zn, and corners with 5 P. Through its 6 O, Zn2 shares edges with 3 Zn, and corners with 6 P. Through their 4 O, P1 and P2 each share corners with 5 Zn and 1 P (P–O–P 138 to 146°). Through its 4 O, P3 shares corners with 6 Zn and 1 P (P–O–P 146°).", "Another structure of this formula, one from the Materials Project in space group Pbcm, lies 3 meV per atom below the crystal, which counts as a tie, and its volume is about 11% larger.", "The relaxed crystal is itself among the listed phases, one from the Materials Project, and the Materials Project or the COD lists a sample in its space group.", "No moments survive from a start with parallel spins.", "The band gap is indirect, from the zone-boundary point k = (1, 0, 0) to Γ. The least direct gap lies at a point near k = (0.2, 0, −0.07). Here k is in the reciprocal axes of the conventional cell."]}, "run_times": {"relaxation_and_ground_state": ["The learned potential PET-MAD, first guess at the structure, which DFT may not use (66 atoms): 22 s on 4 vCPUs (AMD EPYC).", "r²SCAN single point, 2 runs (66 atoms): 16 s (64 k-points) and 19 s (15 k-points, spin-polarised) on 16 vCPUs (AMD EPYC).", "r²SCAN relaxation (66 atoms, 15 k-points, 6 steps): 22 s on 16 vCPUs (AMD EPYC).", "r²SCAN single point with band energies, 3 runs (66 atoms, 15 k-points): from 15 s (bands at 11 k-points) to 51 s (bands at 58 k-points) on 16 vCPUs (AMD EPYC), summing to 87 s.", "Together these used 40 vCPU-minutes."]}}